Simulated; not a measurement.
{"formula": "Rh5Zn2InB2", "space_group": "P4/mbm", "property": "optical response and colour of a metal", "method": {"name": "r²SCAN", "program": "dft", "known_error": "In our tests on 21 metals, its reflectance near 633 nm missed the measured one by 4 percentage points in the median, but by 19 to 28 in copper, TiN and AuAl₂, and in an earlier test by 38 in VN."}, "notes": ["The spectrum is that of independent particles, without local fields or spin–orbit coupling. The free electrons' damping isn't calculated, but taken as 0.1 eV. The transitions between bands are smeared by 0.1 eV, and their lifetimes, which would smooth peaks and dips, are left out.", "A reflectance is a flat surface's at normal incidence, and the colour is that of its mirror reflection in daylight. They and ε are means over polarisations. The film is free-standing and has that mean ε, and the sunlight is AM1.5G. The sphere is far smaller than the wavelength, and a value for a range is a mean over photon energy.", "The lowest plasmon is taken as the first energy at which ε₁ rises through zero with an ε₂ under 2, or under 5 if that zero is sharp. The strongest peak of energy loss can lie far higher. Over 8 eV ε₁ often grazes zero, so the plasmon can be many eV wide, and another zero could have counted. Its energy hasn't been tested against measurement."], "values": {"unscreened_plasma_energy_of_free_electrons_eV": 4.15, "least_unscreened_plasma_energy_over_polarisations_eV": 3.16, "polarisation_of_plasmon_and_onset": "along c", "lowest_plasmon_eV": 15.45, "interband_onset_eV": null, "reflectance_percent": {"450 nm": 47, "550 nm": 49, "633 nm": 49, "650 nm": 49}, "permittivity_at_633_nm": {"ε1": 2.2, "ε2": 18}, "interband_ε2": {"0.5 eV": 53, "0.75 eV": 41, "1 eV": 29, "1.25 eV": 20, "1.5 eV": 17, "2 eV": 17, "3 eV": 12, "5 eV": 7.7}, "colour_CIELAB": {"L*": 75, "a*": -1, "b*": 1, "C*": 1}, "sunlight_absorbed_by_an_opaque_piece_percent": 44, "daylight_through_a_10_nm_film_percent": 27, "width_of_hyperbolic_range_eV": 0.0, "absorption_of_a_small_sphere_in_water_um2_per_um3": {"400 to 700 nm": 17, "700 to 1350 nm": 6.6}, "mean_interband_ε2_from_800_to_2500_nm": 30}, "structure": {"cell": {"a": 9.497, "c": 2.908}, "sites": [["Rh", "2c", 0, 0.5, 0.5], ["Rh", "8j", 0.0732, 0.2231, 0.5], ["Zn", "4g", 0.1778, 0.6778, 0], ["In", "2a", 0, 0, 0], ["B", "4g", 0.3762, 0.8762, 0]], "relaxed_in": "r²SCAN", "starting_structure": "a calculated one from the Alexandria database"}, "ground_state": {"method": "r²SCAN", "program": "dft", "energy_above_hull_meV_per_atom": 83, "magnetic_order": "none"}, "notes_on_the_results": {"notes": ["The free electrons' plasma energy is 4.15 eV (3.2 across c and 5.6 along c). The plasmon is given for light polarised along c, where the crystal conducts best. That polarisation's ε₁ first rises through zero at 1.93 eV, but with an ε₂ of 11 that is too damped to count as a plasmon. The lowest zero that is sharp, or has little loss, is the plasmon at 15.45 eV.", "Up to 8 eV, the mean ε₂ of the transitions between bands has a local peak of 8.6 at 6.6 eV. For light polarised along c, the ε₂ of the transitions between bands is already over 1 at 0.3 eV, the lowest energy that is looked at, so no onset is given. A clear window, in which it stays under 1 just above the plasmon, is looked for only where the plasmon lies under 5 eV.", "At 633 nm, depending on the polarisation, it reflects 52% across c and 43% along c, a contrast of 10 points by the unrounded values.", "The absorption of a small sphere of it in water has no strong, clear peak between 0.5 and 5 eV, but rises to 47 μm² per μm³ by 5 eV. The sphere's plasmon needs ε₁ near −3.5 and a small ε₂.", "From 6.65 eV to 7.46 eV, ε₁ is negative for one polarisation and positive for another, and that is the widest of several such stretches. But to count as hyperbolic it has to be larger in size than ε₂ in both, and no such range is 0.05 eV wide. Within that stretch it comes nearest at 6.73 eV, where ε is 0.73 + 8.1i across c and −0.75 + 9.0i along c."]}, "run_times": {"this_property": ["r²SCAN single point with independent-particle optics (20 atoms, 256 k-points, 263 bands, k·p interpolation between the k-points): 7.0 min on 4 vCPUs (Intel Xeon)."]}}